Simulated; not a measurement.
{"formula": "Mg3Co2O7", "space_group": "Cmc2_1", "property": "magnetic ground state among collinear orders", "method": {"name": "r²SCAN+U (U = 2.3 eV on Co)", "program": "dft", "known_error": "On oxides and halides with a U in our tests, it told rightly whether a magnet has a net moment or is an antiferromagnet in 158 of 184, missed measured ordered moments by 0.3 μB on average, and gave an order to 10 of 11 that really have none."}, "notes": ["The moments are spins alone, and a site's is that within a sphere whose radius is about 0.4 of its atom's shortest bond.", "A label such as O3 counts that element's sites, in the structure's order.", "In our tests on oxides, the gap in r²SCAN with a U missed measured ones by 0.5 eV on average, and was about as often too wide as too narrow."], "caution": "Some of these results are doubtful; see the notes after them.", "structure": {"cell": {"a": 17.242, "b": 4.915, "c": 5.189}, "sites": [["Mg", "4a", 0, 0.228, 0], ["Mg", "8b", 0.192, 0.2446, 0.1552], ["Co", "8b", 0.1022, 0.2508, 0.5742], ["O", "4a", 0, 0.3818, 0.6287], ["O", "8b", 0.076, 0.0601, 0.2602], ["O", "8b", 0.1331, 0.4447, 0.8756], ["O", "8b", 0.2031, 0.1366, 0.5321]], "relaxed_in": "r²SCAN+U (U = 2.3 eV on Co)", "starting_structure": "a calculated one from the Materials Project"}, "values": {"magnetic_order": "ferromagnetic", "kind_of_order_is_decided_in_this_method": false, "net_moment_μB_per_formula_unit": 2.0, "magnetisation_T": 0.21, "site_moments_μB": {"Co": 1.01, "O3": -0.08}, "list_of_orders": [{"order": "parallel spins", "energy_meV_per_magnetic_atom": 0}, {"order": "spins opposed in none of the Co–Co pairs at 3.57 Å, none at 5.19 Å and all at 5.66 Å", "energy_meV_per_magnetic_atom": 0.7}, {"order": "spins opposed in half of the Co–Co pairs at 3.57 Å, all at 5.19 Å and half at 5.66 Å", "energy_meV_per_magnetic_atom": 1.6}, {"order": "spins opposed in half of the Co–Co pairs at 3.57 Å, all at 5.19 Å and none at 5.66 Å", "energy_meV_per_magnetic_atom": 2.8}, {"order": "spins opposed in all of the Co–Co pairs at 3.57 Å, none at 5.19 Å and none at 5.66 Å", "energy_meV_per_magnetic_atom": 4.9}]}, "ground_state": {"method": "r²SCAN+U", "program": "dft", "energy_above_hull_meV_per_atom": 137}, "notes_on_the_results": {"notes": ["By their coarse meshes of k-points, the list's energies can be several meV off.", "The crystal's relaxation began in space group Cc with 24 atoms in the primitive cell, and ended within 0.03 Å of the higher symmetry of space group Cmc2_1.", "The magnetic order is undecided, since the lowest states are too close to rank with confidence. One of them has opposed spins and no net moment, and the values are for another. The pairs that O bridges at over 140° are Co–O–Co at 3.58 Å (141°).", "This is the lowest state found from 26 collinear starts. The list's distances and energies, per Co, are from rougher runs with fewer k-points, on the structure relaxed from parallel spins. With the two compared states relaxed and with the full k-points, the best other state lies 0.7 meV per Co higher. In the rougher runs, an opposed order at +3.4 meV per Co has a gap in r²SCAN+U that is 0.45 eV wider than parallel spins'. The list leaves out further states, from +3.3 up.", "The electrons with a U may settle in several states, and this is the lowest that a search found in this cell. A run that starts from free atoms' orbitals, with high parallel spins, ends instead in a metal with moments of 2.4 μB. Before DFT's relaxation, which may have begun from a structure that a learned potential had relaxed, that lies 64 meV per atom above the lowest state that a search of the orbitals finds."]}}